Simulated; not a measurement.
{"formula": "Zr2V3Ru", "space_group": "R-3m", "property": "optical response and colour of a metal", "method": {"name": "r²SCAN", "program": "dft", "known_error": "In our tests on 21 metals, its reflectance near 633 nm missed the measured one by 4 percentage points in the median, but by 19 to 28 in copper, TiN and AuAl₂, and in an earlier test by 38 in VN."}, "notes": ["The spectrum is that of independent particles, without local fields or spin–orbit coupling. The free electrons' damping isn't calculated, but taken as 0.1 eV. The transitions between bands are smeared by 0.1 eV, and their lifetimes, which would smooth peaks and dips, are left out.", "A reflectance is a flat surface's at normal incidence, and the colour is that of its mirror reflection in daylight. They and ε are means over polarisations. The film is free-standing and has that mean ε, and the sunlight is AM1.5G. The sphere is far smaller than the wavelength, and a value for a range is a mean over photon energy.", "These are the figures of the magnetic order that is given, and can change much with that order. The plasma energy and colour can be far off if the moments are false.", "The lowest plasmon is taken as the first energy at which ε₁ rises through zero with an ε₂ under 2, or under 5 if that zero is sharp. The strongest peak of energy loss can lie far higher. Over 8 eV ε₁ often grazes zero, so the plasmon can be many eV wide, and another zero could have counted. Its energy hasn't been tested against measurement."], "caution": "The crystal's structure or ground state is in some doubt; see the notes after the results.", "values": {"unscreened_plasma_energy_of_free_electrons_eV": 3.39, "least_unscreened_plasma_energy_over_polarisations_eV": 3.12, "polarisation_of_plasmon_and_onset": "along c", "lowest_plasmon_eV": 9.9, "interband_onset_eV": null, "reflectance_percent": {"450 nm": 60, "550 nm": 62, "633 nm": 67, "650 nm": 67}, "permittivity_at_633_nm": {"ε1": -9.1, "ε2": 35}, "interband_ε2": {"0.5 eV": 71, "0.75 eV": 59, "1 eV": 41, "1.25 eV": 45, "1.5 eV": 49, "2 eV": 33, "3 eV": 19, "5 eV": 11}, "plasmonic_quality_−ε1/ε2_at_633_nm": 0.26, "colour_CIELAB": {"L*": 83, "a*": 3, "b*": 3, "C*": 4}, "sunlight_absorbed_by_an_opaque_piece_percent": 36, "daylight_through_a_10_nm_film_percent": 15, "width_of_hyperbolic_range_eV": 0.0, "absorption_of_a_small_sphere_in_water_um2_per_um3": {"400 to 700 nm": 11, "700 to 1350 nm": 2.8}, "mean_interband_ε2_from_800_to_2500_nm": 51}, "structure": {"cell": {"a": 5.255, "c": 12.409}, "sites": [["Zr", "6c", 0, 0, 0.3746], ["V", "9d", 0.5, 0, 0.5], ["Ru", "3a", 0, 0, 0]], "relaxed_in": "r²SCAN", "starting_structure": "a calculated one from the Alexandria database"}, "ground_state": {"method": "r²SCAN", "program": "dft", "energy_above_hull_meV_per_atom": 0, "magnetic_order": "ferrimagnetic", "kind_of_order_is_decided_in_this_method": false}, "notes_on_the_results": {"notes": ["The free electrons' plasma energy is 3.39 eV (3.2 across c and 3.8 along c). The plasmon is given for light polarised along c, where the crystal conducts best. That polarisation's ε₁ first rises through zero at 0.87 eV, but with an ε₂ of 53 that is too damped to count as a plasmon. The lowest zero that is sharp, or has little loss, is the plasmon at 9.90 eV.", "For light polarised along c, the ε₂ of the transitions between bands is already over 1 at 0.3 eV, the lowest energy that is looked at, so no onset is given. A clear window, in which it stays under 1 just above the plasmon, is looked for only where the plasmon lies under 5 eV.", "At 633 nm, depending on the polarisation, it reflects 66% across c and 69% along c, a contrast of 4 points by the unrounded values.", "The absorption of a small sphere of it in water has no strong, clear peak between 0.5 and 5 eV, but rises to 46 μm² per μm³ by 5 eV. The sphere's plasmon needs ε₁ near −3.5 and a small ε₂.", "From 0.46 eV to 0.87 eV, ε₁ is negative for one polarisation and positive for another, and that is the widest of several such stretches. But to count as hyperbolic it has to be larger in size than ε₂ in both, and no such range is 0.05 eV wide. Within that stretch it comes nearest at 0.53 eV, where ε is 6.2 + 72i across c and −7.8 + 84i along c.", "The remaining notes are on the crystal's structure and ground state.", "The magnetic order is undecided, since the lowest states are too close to rank with confidence. DFT often gives a metal weak moments that the real one lacks, so this one's may not be real."]}, "run_times": {"this_property": ["r²SCAN single point with independent-particle optics (6 atoms, 1,024 k-points, 102 bands, k·p interpolation between the k-points, spin-polarised): 93 s on 16 vCPUs (Intel Xeon)."]}}